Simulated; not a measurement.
{"material": "amorphous SiO₂/largely crystalline HfO₂ with an oxide layer of 75% Mo and 25% Te", "family": "dipole layers between amorphous silica and largely crystalline hafnia", "design": {"dopant": "Te", "codopant": "Mo", "share": 75}, "added_cations_1e14_per_cm2": {"Mo": 5.44, "Te": 1.81}, "method": "Learned potentials made this structure. NEP89 quenched the two films, and PET-MAD relaxed them, and then, with every mass set to 25 u, melted the middle of the stack at 5000 K, held it at 3200 K for 4.5 ps, cooled it to 1400 K in 9 ps and then to 100 K, and relaxed it. r²SCAN at 500 eV (PAW, Γ point, dipole correction) then relaxed it for up to 12 steps, towards 0.12 eV/Å. Atoms tagged 0 stayed where the potentials put them, and those tagged 2 moved as one body. The undoped stacks' and crystalline oxides' values were calculated beforehand in the DFT code, with the same PAW files. A threshold shift is the vacuum step of a blank, which is the same stack with a layer of HfO₂, less this stack's.", "check_against_measurements": "This method missed its check: for six elements, differences between mean shifts were 0.32 V off, where 0.25 was allowed and predicting no change gives 0.44. That supports a large change's direction, and not its size. The other quantities are unchecked. No measured shift was compared for Mo. No measured shift was compared for Te.", "limits": "There is no silicon channel, gate metal or fixed charge, and the layer was put at the interface by hand. The potentials have no explicit long-range electrostatics. PET-MAD's energies favour large dipoles more than r²SCAN's do, so it probably exaggerates differences between layers. The slab's free faces can set its gap. The melt's height is fixed by an assumed volume for each oxide, which the added thickness mostly repeats.", "note": "This is one small glass. Its step scatters from glass to glass by 0.6 to 1.2 V, depending on the layer, so only the mean of many is a prediction. A state's shares are as the DFT code divides it among the atoms, and another division would give other shares.", "zero_of_the_shifts": "The blank only adds HfO₂ to HfO₂, which should shift nothing, yet its vacuum step lies 0.26 ± 0.05 V from that of the stack with no layer, for an unknown cause. So the zero of these shifts is unsure by about that much, and those from the blank were mostly more negative than the measured ones.", "threshold_shift_of_all_cells_V": {"mean": -0.479, "standard_error": 0.072, "cells": 123, "mean_from_the_stack_with_no_layer": -0.195}, "r2SCAN": {"vacuum_step_hafnia_less_silica_eV": -0.544, "slab_gap_eV": 2.371, "highest_filled_state_shares": {"O": 0.94, "Si": 0.0, "Hf": 0.05, "Te": 0.0, "Mo": 0.0}, "lowest_empty_state_shares": {"O": 0.4, "Si": 0.02, "Hf": 0.01, "Te": 0.0, "Mo": 0.57}, "threshold_shift_V": -0.884, "largest_force_left_eV_per_angstrom": 0.118, "dopants": {"Mo": {"effective_coordination_number": 4.04, "oxygen_bond_angstrom": 1.793, "share_of_its_oxygens_on_Si": 0.11, "share_of_its_oxygens_on_Hf": 0.52}, "Te": {"effective_coordination_number": 3.1, "oxygen_bond_angstrom": 1.883, "share_of_its_oxygens_on_Si": 0.0, "share_of_its_oxygens_on_Hf": 0.5}}, "Si_O_Si_bridges": 46, "oxygens_on_one_Si": 4, "O_O_bonds": 0}, "structure_from_the_learned_potentials": {"cell_angstrom": [10.5, 10.5, 31.0], "elements": "O Si Si Si O O O Si O O O Si Si O Si O Si Si Si O Si O O Si O O O Si Si O O O O O Si O O Si O O Si O O O O Si O O Si O O O O Si O Si O O O Si Si O O Si O O O O O O O O O O O O O O O Hf O O O Hf O O O Hf O O Hf O Hf O O O O Hf O O O Hf O O Hf O O Hf Hf Hf O O O Hf O Hf O O O O O Hf Hf Hf Hf O O O Hf Hf O O Hf O O O Hf Hf Hf O Hf O O O O O O O Te O O O Mo Te O O O Mo Mo O O O Mo O O Mo O O Mo O O O O O", "tags": "001111000001101110010001101001100011101001111100110101001111100011011110122121111112121212212111211222211221211221212212121221111222122211212221111111111111111111111111111111", "positions_angstrom": [[3.377, 3.662, 6.072], [4.443, 4.417, 7.055], [7.17, 6.571, 9.222], [0.14, 3.02, 13.879], [7.852, 6.864, 12.402], [1.508, 7.082, 14.404], [4.053, 10.207, 8.52], [3.452, 9.07, 7.517], [10.32, 10.194, 5.885], [0.429, 7.787, 7.168], [9.6, 4.135, 7.383], [3.585, 8.606, 11.891], [4.75, 0.289, 9.861], [0.727, 4.237, 5.428], [4.176, 5.597, 12.151], [4.297, 1.821, 10.139], [0.718, 7.821, 11.448], [1.226, 7.245, 8.517], [0.24, 4.218, 8.502], [4.73, 10.316, 17.797], [5.361, 7.169, 7.0], [0.87, 9.965, 8.34], [9.397, 2.346, 5.394], [8.353, 8.092, 11.469], [0.772, 1.242, 10.195], [4.699, 8.564, 6.613], [8.049, 1.638, 11.44], [9.644, 3.925, 5.796], [10.428, 0.563, 9.015], [6.584, 1.939, 13.541], [9.029, 0.007, 9.651], [4.219, 6.012, 6.933], [7.773, 5.666, 8.027], [6.551, 6.678, 6.008], [0.852, 2.733, 10.808], [6.021, 4.111, 15.2], [10.282, 3.656, 9.956], [0.819, 9.331, 6.84], [4.408, 4.38, 11.123], [2.749, 7.837, 8.355], [1.814, 3.294, 6.274], [8.232, 7.597, 9.909], [0.707, 2.639, 12.396], [3.96, 2.621, 14.168], [5.6, 5.718, 12.894], [1.433, 5.756, 13.419], [6.019, 4.172, 6.663], [0.948, 5.666, 8.613], [7.745, 0.276, 10.611], [6.37, 0.342, 9.752], [9.992, 1.498, 7.762], [9.845, 8.45, 11.978], [1.41, 1.772, 5.864], [3.794, 3.36, 10.032], [2.364, 9.515, 6.389], [7.235, 5.285, 6.518], [7.297, 8.888, 16.252], [2.251, 3.403, 10.447], [0.621, 7.831, 9.868], [7.818, 2.597, 12.736], [6.958, 5.558, 12.029], [4.112, 3.984, 8.58], [5.928, 7.349, 8.528], [10.37, 1.303, 6.18], [6.663, 5.634, 10.43], [9.063, 2.616, 13.769], [1.483, 3.366, 7.872], [7.552, 9.495, 11.62], [4.31, 9.762, 11.06], [7.639, 4.135, 12.29], [2.97, 5.293, 13.191], [8.346, 4.826, 5.401], [3.539, 7.318, 20.045], [3.428, 5.286, 23.788], [10.427, 0.035, 23.785], [8.151, 9.221, 21.562], [6.927, 7.813, 23.598], [7.144, 2.682, 20.843], [9.256, 5.534, 19.046], [2.85, 5.288, 20.356], [7.102, 7.846, 19.317], [5.563, 9.142, 21.5], [1.73, 5.494, 16.795], [10.428, 3.812, 25.174], [6.982, 5.19, 20.292], [8.676, 2.518, 25.545], [4.33, 4.005, 21.336], [1.678, 1.148, 24.068], [9.005, 0.873, 16.541], [5.177, 7.77, 25.553], [3.428, 3.81, 25.171], [8.933, 1.073, 21.96], [5.179, 1.147, 24.068], [6.349, 0.923, 15.952], [1.915, 2.874, 17.645], [9.583, 4.03, 21.142], [3.426, 2.559, 23.584], [8.145, 3.715, 19.374], [5.155, 1.239, 21.99], [1.681, 4.958, 25.605], [3.428, 0.032, 23.782], [8.678, 6.404, 24.085], [1.677, 2.518, 25.538], [5.41, 6.33, 22.035], [0.132, 2.047, 17.124], [8.678, 10.214, 25.602], [10.428, 5.288, 23.792], [6.258, 4.232, 21.783], [10.427, 9.067, 25.18], [3.512, 8.74, 18.441], [1.958, 8.758, 11.912], [5.178, 2.517, 25.54], [10.42, 2.563, 23.587], [10.277, 5.968, 20.884], [5.178, 4.957, 25.603], [10.253, 9.419, 21.835], [10.419, 7.814, 23.599], [8.675, 7.771, 25.56], [9.935, 6.83, 16.674], [6.926, 2.561, 23.585], [9.83, 4.021, 16.941], [8.677, 1.151, 24.07], [6.96, 0.418, 21.298], [5.18, 6.399, 24.081], [6.929, 3.81, 25.173], [8.624, 6.546, 21.992], [3.251, 9.916, 20.0], [4.368, 1.948, 19.478], [6.921, 7.561, 21.356], [3.428, 9.066, 25.177], [6.93, 5.286, 23.79], [1.679, 10.213, 25.599], [0.04, 2.276, 21.051], [5.177, 10.213, 25.6], [1.675, 7.771, 25.552], [8.68, 4.959, 25.606], [3.394, 2.176, 21.358], [3.507, 8.681, 21.547], [6.928, 9.065, 25.179], [1.667, 1.31, 21.992], [1.678, 6.4, 24.082], [6.929, 0.033, 23.785], [3.425, 7.811, 23.596], [1.605, 6.067, 21.85], [6.713, 0.426, 19.35], [3.763, 4.744, 18.602], [0.855, 0.249, 17.769], [1.68, 9.114, 22.114], [3.137, 4.119, 16.96], [9.246, 9.0, 18.064], [0.684, 2.285, 15.178], [4.617, 2.363, 16.796], [0.025, 5.548, 17.584], [7.881, 0.006, 15.375], [5.028, 7.555, 17.564], [10.36, 8.025, 20.361], [3.048, 8.785, 16.256], [5.441, 2.539, 14.997], [5.505, 1.396, 18.272], [3.866, 8.813, 13.513], [1.545, 8.243, 18.248], [0.076, 0.107, 20.233], [2.39, 8.685, 14.671], [9.808, 2.428, 19.107], [1.885, 3.398, 20.651], [0.227, 9.369, 18.783], [3.923, 7.078, 11.459], [6.856, 2.729, 18.146], [6.796, 7.636, 17.582], [0.463, 4.633, 14.007], [1.152, 5.667, 19.288], [1.283, 9.934, 14.534], [0.88, 6.306, 11.998], [7.264, 6.09, 17.126]]}, "structure_after_r2SCAN": {"cell_angstrom": [10.5, 10.5, 31.0], "elements": "O Si Si Si O O O Si O O O Si Si O Si O Si Si Si O Si O O Si O O O Si Si O O O O O Si O O Si O O Si O O O O Si O O Si O O O O Si O Si O O O Si Si O O Si O O O O O O O O O O O O O O O Hf O O O Hf O O O Hf O O Hf O Hf O O O O Hf O O O Hf O O Hf O O Hf Hf Hf O O O Hf O Hf O O O O O Hf Hf Hf Hf O O O Hf Hf O O Hf O O O Hf Hf Hf O Hf O O O O O O O Te O O O Mo Te O O O Mo Mo O O O Mo O O Mo O O Mo O O O O O", "tags": "001111000001101110010001101001100011101001111100110101001111100011011110122121111112121212212111211222211221211221212212121221111222122211212221111111111111111111111111111111", "positions_angstrom": [[3.377, 3.662, 6.072], [4.443, 4.417, 7.055], [7.179, 6.582, 9.222], [0.184, 3.015, 13.89], [7.885, 6.888, 12.391], [1.611, 7.058, 14.447], [4.053, 10.207, 8.52], [3.452, 9.07, 7.517], [10.32, 10.194, 5.885], [0.429, 7.787, 7.168], [9.6, 4.135, 7.383], [3.597, 8.602, 11.878], [4.758, 0.291, 9.859], [0.727, 4.237, 5.428], [4.189, 5.606, 12.127], [4.292, 1.817, 10.132], [0.736, 7.843, 11.456], [1.226, 7.245, 8.517], [0.24, 4.218, 8.502], [4.904, 10.263, 17.798], [5.361, 7.169, 7.0], [0.87, 9.965, 8.34], [9.397, 2.346, 5.394], [8.366, 8.124, 11.46], [0.783, 1.252, 10.181], [4.699, 8.564, 6.613], [8.078, 1.682, 11.42], [9.644, 3.925, 5.796], [10.428, 0.563, 9.015], [6.647, 1.875, 13.537], [9.03, 0.017, 9.65], [4.219, 6.012, 6.933], [7.773, 5.666, 8.027], [6.551, 6.678, 6.008], [0.867, 2.738, 10.81], [5.764, 4.027, 15.008], [10.291, 3.656, 9.957], [0.819, 9.331, 6.84], [4.446, 4.372, 11.12], [2.749, 7.837, 8.355], [1.814, 3.294, 6.274], [8.229, 7.629, 9.898], [0.731, 2.641, 12.394], [3.94, 2.152, 14.185], [5.605, 5.792, 12.868], [1.476, 5.759, 13.444], [6.019, 4.172, 6.663], [0.948, 5.666, 8.613], [7.756, 0.308, 10.616], [6.377, 0.364, 9.759], [9.992, 1.498, 7.762], [9.86, 8.492, 11.957], [1.41, 1.772, 5.864], [3.805, 3.361, 10.036], [2.364, 9.515, 6.389], [7.235, 5.285, 6.518], [7.497, 8.884, 16.273], [2.263, 3.418, 10.445], [0.629, 7.818, 9.874], [7.843, 2.606, 12.749], [6.976, 5.583, 12.039], [4.112, 3.984, 8.58], [5.928, 7.349, 8.528], [10.37, 1.303, 6.18], [6.701, 5.641, 10.435], [9.1, 2.64, 13.764], [1.483, 3.366, 7.872], [7.565, 9.525, 11.622], [4.336, 9.756, 11.051], [7.617, 4.149, 12.336], [2.993, 5.259, 13.161], [8.346, 4.826, 5.401], [3.759, 7.222, 20.033], [3.651, 5.222, 23.819], [10.65, -0.028, 23.816], [8.375, 9.166, 21.589], [7.149, 7.75, 23.629], [7.362, 2.607, 20.859], [9.444, 5.485, 19.087], [3.058, 5.193, 20.356], [7.299, 7.764, 19.354], [5.781, 9.083, 21.555], [1.893, 5.423, 16.814], [10.651, 3.748, 25.205], [7.197, 5.099, 20.336], [8.899, 2.455, 25.576], [4.544, 3.939, 21.341], [1.9, 1.085, 24.099], [9.136, 0.834, 16.593], [5.399, 7.707, 25.584], [3.651, 3.747, 25.202], [9.148, 1.032, 21.988], [5.402, 1.084, 24.099], [6.509, 0.881, 15.957], [2.075, 2.817, 17.618], [9.8, 3.958, 21.164], [3.649, 2.496, 23.615], [8.336, 3.644, 19.386], [5.377, 1.195, 22.018], [1.904, 4.895, 25.636], [3.65, -0.031, 23.813], [8.9, 6.34, 24.116], [1.899, 2.454, 25.569], [5.618, 6.279, 22.061], [0.285, 1.995, 17.152], [8.9, 10.151, 25.633], [10.651, 5.224, 23.823], [6.471, 4.142, 21.814], [10.649, 9.004, 25.211], [3.703, 8.674, 18.468], [1.976, 8.788, 11.893], [5.4, 2.454, 25.571], [10.643, 2.5, 23.618], [10.492, 5.893, 20.917], [5.401, 4.894, 25.634], [10.508, 9.32, 21.869], [10.641, 7.751, 23.63], [8.898, 7.708, 25.591], [10.128, 6.781, 16.733], [7.149, 2.498, 23.616], [9.952, 3.961, 16.984], [8.9, 1.088, 24.101], [7.178, 0.349, 21.34], [5.402, 6.336, 24.112], [7.152, 3.747, 25.204], [8.845, 6.476, 22.023], [3.491, 9.811, 20.04], [4.563, 1.875, 19.504], [7.151, 7.504, 21.399], [3.65, 9.003, 25.208], [7.152, 5.223, 23.821], [1.901, 10.15, 25.63], [0.247, 2.209, 21.093], [5.399, 10.15, 25.63], [1.898, 7.708, 25.583], [8.902, 4.896, 25.637], [3.605, 2.105, 21.4], [3.748, 8.547, 21.569], [7.15, 9.002, 25.21], [1.876, 1.239, 22.022], [1.9, 6.337, 24.113], [7.151, -0.03, 23.816], [3.648, 7.748, 23.627], [1.841, 5.996, 21.864], [6.886, 0.355, 19.381], [3.947, 4.652, 18.589], [1.004, 0.185, 17.76], [1.928, 9.042, 22.139], [3.299, 4.058, 16.957], [9.396, 8.941, 18.123], [0.735, 2.261, 15.169], [4.748, 2.295, 16.818], [0.196, 5.473, 17.621], [8.049, -0.011, 15.396], [5.248, 7.537, 17.585], [10.57, 7.945, 20.39], [3.213, 8.748, 16.271], [5.428, 2.366, 14.981], [5.701, 1.321, 18.307], [3.926, 8.766, 13.486], [1.727, 8.193, 18.283], [0.29, 0.021, 20.256], [2.502, 8.661, 14.711], [9.997, 2.348, 19.132], [2.103, 3.315, 20.664], [0.401, 9.318, 18.798], [3.895, 7.07, 11.413], [7.029, 2.673, 18.161], [7.014, 7.621, 17.612], [0.509, 4.628, 14.019], [1.347, 5.573, 19.31], [1.394, 9.912, 14.595], [0.895, 6.346, 12.045], [7.474, 6.087, 17.114]]}, "run_times": ["melt and quench of 2 cells with the learned potential PET-MAD, 64 runs (174 atoms): 2,649 to 7,517 s each on 4 vCPUs (AMD EPYC, Intel Xeon).", "r²SCAN relaxation, 128 runs (174 atoms): 119 to 996 s each on 16 vCPUs (AMD EPYC, Intel Xeon).", "HSE06 single point, 4 runs (174 atoms): 611 to 1,104 s each on 16 vCPUs (AMD EPYC, Intel Xeon)."]}